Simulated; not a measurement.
{"formula": "SrCu2Zn9", "space_group": "I4_1/amd", "property": "plasma frequency and Fermi velocity", "method": {"name": "r²SCAN", "program": "The DFT code and BoltzTraP2 26.3.1", "known_error": "In our tests on 28 metals, its plasma frequencies missed the measured ones by 13% in the median and were mostly too high, most of all in the magnets Fe and FeSn, at 1.7 and 2.6 times the measured."}, "notes": ["BoltzTraP2 interpolated the bands from 430 irreducible k-points. The sums over the Fermi surface are at 300 K, without spin–orbit coupling. The plasma frequency is Drude's, unscreened. All electrons are taken to have one mean free path λ, which isn't calculated. Correlations that make electrons heavier are left out."], "values": {"plasma_frequency_eV": 4.12, "rms_fermi_velocity_1e5_m_per_s": 5.68, "resistivity_times_mean_free_path_1e-16_ohm_m2": 18.7, "lowest_plasma_frequency_eV": 3.21, "highest_plasma_frequency_eV": 4.5, "resistivity_times_mean_free_path_along_best_axis_1e-16_ohm_m2": 16.2, "resistivity_times_mean_free_path_along_worst_axis_1e-16_ohm_m2": 26.8}, "structure": {"origin_choice": 2, "cell": {"a": 10.482, "c": 6.752}, "sites": [["Sr", "4a", 0, 0.75, 0.125], ["Cu", "8d", 0, 0, 0.5], ["Zn", "4b", 0, 0.25, 0.375], ["Zn", "32i", 0.1232, 0.0439, 0.1897]], "relaxed_in": "r²SCAN", "starting_structure": "a calculated one from the Alexandria database"}, "ground_state": {"method": "r²SCAN", "program": "dft", "energy_above_hull_meV_per_atom": 0, "magnetic_order": "none"}, "notes_on_the_results": {"notes": ["The plasma frequency is 4.50 eV in the ab plane and 3.21 along c, with a root mean square of 4.12. On their own k-mesh, these sums have 0.31 states per eV and atom at the Fermi level.", "The resistivity times λ is 16.2 × 10⁻¹⁶ Ω m² in the ab plane and 26.8 along c, with a harmonic mean of 18.7."]}, "run_times": {"this_property": ["r²SCAN single point with band energies, 7 runs (24 atoms, 160 k-points): from 24 s (bands at 36 k-points) to 3.5 min (bands at 320 k-points) on 16 vCPUs, summing to 10 min.", "BoltzTraP2, band interpolation and Boltzmann transport, 4 runs (24 atoms, 9 bands): from 5 s (36 irreducible k-points) to 8 s (430 irreducible k-points) on 4 vCPUs (Intel Xeon), summing to 24 s.", "Together these used 2.7 vCPU-hours."]}}